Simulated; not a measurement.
{"formula": "LiHgCl3", "space_group": "Cmc2_1", "property": "refractive index and optical absorption", "method": {"name": "r²SCAN+rVV10 by independent particles, moved to HSE06's gap, without excitons, local fields, phonons or spin–orbit coupling", "program": "dft", "known_error": "In our tests on 54 crystals with direct gaps over 1.2 eV, it missed the refractive index measured below the gap by 3% on average, while Abbe numbers were about a quarter too high, and absorption near the edge was often only half the measured."}, "notes": ["Local fields would lower the index and the absorption most for light polarised perpendicular to its layers. In our tests on four layered semiconductors, that index less the one within the layers was 0.2 to 0.6 too high, so a large birefringence may be half the real one, and a small one many times too small or of the wrong sign. If p, d or f levels of Hg form a band edge, spin–orbit coupling mixes them, which can brighten a weak or forbidden transition, though not one that parity forbids, and can shrink the spread between polarisations.", "The onsets share the error of HSE06's gap. In our tests on 150 semiconductors to which it gave 1 to 4 eV, HSE06 missed the measured gap by 0.3 eV on average, and was up to about 1 eV too narrow in ionic ones.", "The remaining notes are on the crystal's structure and ground state.", "The gap of a halide in r²SCAN+rVV10 is typically 25 to 35% too narrow, by our tests."], "values": {"refractive_index_at_long_wavelengths": 1.89, "electronic_permittivity": 3.55, "refractive_index_at_589_nm": 1.94, "refractive_index_at_589_nm_by_polarisation": {"along a": 1.93, "along b": 1.94, "along c": 1.95}, "birefringence_at_long_wavelengths": 0.028, "birefringence_at_589_nm": 0.028, "abbe_number": 22, "onset_of_direct_absorption_at_1_per_μm_eV": 3.53, "onset_above_band_gap_eV": 0.3, "onset_of_direct_absorption_at_10_per_μm_eV": 4.35, "direct_absorption_at_589_nm_per_μm": 0, "efficiency_of_an_ideal_solar_cell_0.5_μm_thick_by_direct_absorption_percent": 1.2}, "structure": {"cell": {"a": 4.352, "b": 17.495, "c": 6.192}, "sites": [["Li", "4a", 0, 0.1182, 0], ["Hg", "4a", 0, 0.3496, 0.039], ["Cl", "4a", 0, 0.0857, 0.3653], ["Cl", "4a", 0, 0.2384, 0.7954], ["Cl", "4a", 0, 0.4231, 0.3769]], "relaxed_in": "r²SCAN+rVV10", "starting_structure": "a calculated one from the Alexandria database"}, "ground_state": {"method": "r²SCAN+rVV10", "program": "dft", "energy_above_hull_meV_per_atom": 46, "magnetic_order": "none"}, "notes_on_the_results": {"notes": ["Every transition is moved up by 0.82 eV, which makes the least direct gap 3.23 eV, as in HSE06. That is also its band gap.", "The transition across r²SCAN+rVV10's least direct gap, at Γ, is weak: its Kane energy 2|p|²/m is 0.08 eV, as a mean over polarisations (0.00 along a, 0.00 along b and 0.25 along c). The first transition at that point whose mean Kane energy is 1 eV or more lies 0.83 eV higher.", "Some polarisation reaches 1 per μm at 3.47 eV, and at 4.03 eV all of them do, a spread of 0.56 eV. By axis, it is first reached at 3.66 eV along a, 3.47 eV along b and 4.03 eV along c.", "Up to 10 eV, the mean ε₂, smoothed by 0.1 eV, has peaks of 2.8 at 5.9 eV, 2.6 at 6.6 eV, 3.5 at 8.3 eV and 3.5 at 8.9 eV."]}, "run_times": {"this_property": ["HSE06 single point with band energies (10 atoms, 48 k-points, bands at 2 k-points): 24 s on 16 vCPUs (Intel Xeon).", "r²SCAN+rVV10 single point with independent-particle optics (10 atoms, 80 k-points, 40-point k-mesh for the optics, 88 bands, k·p interpolation between the k-points): 64 s on 4 vCPUs (Intel Xeon).", "r²SCAN+rVV10 single point with independent-particle optics (10 atoms, 80 k-points, 1 k-point for the optics, 18 empty bands): 35 s on 4 vCPUs (Intel Xeon).", "Together these used 13 vCPU-minutes."]}}